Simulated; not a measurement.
{"formula": "V4Mo3Rh", "space_group": "Pmmm", "property": "electric field gradients and quadrupole couplings", "method": {"name": "r²SCAN", "program": "dft", "known_error": "In our tests on 74 crystals, 83 quadrupole couplings of various elements lay typically 10% from the measured ones, and within 25% four times in five, though small ones can be far off."}, "notes": ["The gradients are for atoms at rest. Vzz is the tensor's principal value of largest size. A coupling is the size of eQVzz/h, for the isotope's tabulated quadrupole moment Q (Stone, IAEA, INDC(NDS)-0833, 2021). A site's number counts its element's sites in the structure's order."], "caution": "Some of these results are doubtful; see the notes after them.", "structure": {"cell": {"a": 3.037, "b": 4.321, "c": 8.586}, "sites": [["V", "1a", 0, 0, 0], ["V", "1c", 0, 0, 0.5], ["V", "2r", 0, 0.5, 0.2476], ["Mo", "1f", 0.5, 0.5, 0], ["Mo", "2s", 0.5, 0, 0.2557], ["Rh", "1h", 0.5, 0.5, 0.5]], "relaxed_in": "r²SCAN", "starting_structure": "a calculated one from the Alexandria database"}, "values": {"sites": {"V1": {"Vzz_1e21_V_per_m2": -0.59, "asymmetry": 0.32, "Vzz_axis": "along b", "isotope": "51V", "quadrupole_coupling_size_MHz": 0.742, "highest_NQR_line_MHz": 0.157}, "V2": {"Vzz_1e21_V_per_m2": 2.11, "asymmetry": 0.77, "Vzz_axis": "along b", "isotope": "51V", "quadrupole_coupling_size_MHz": 2.65, "highest_NQR_line_MHz": 0.532}, "V3": {"Vzz_1e21_V_per_m2": 1.0, "asymmetry": 0.74, "Vzz_axis": "along c", "isotope": "51V", "quadrupole_coupling_size_MHz": 1.25, "highest_NQR_line_MHz": 0.253}, "Mo1": {"Vzz_1e21_V_per_m2": 1.13, "asymmetry": 0.0, "isotope": "95Mo", "quadrupole_coupling_size_MHz": 0.598, "highest_NQR_line_MHz": 0.18}, "Mo2": {"Vzz_1e21_V_per_m2": -4.43, "asymmetry": 0.36, "isotope": "95Mo", "quadrupole_coupling_size_MHz": 2.35, "highest_NQR_line_MHz": 0.689}, "Rh": {"Vzz_1e21_V_per_m2": 9.65, "asymmetry": 0.35}}}, "ground_state": {"method": "r²SCAN", "program": "dft", "energy_above_hull_meV_per_atom": 14, "magnetic_order": "none"}, "notes_on_the_results": {"notes": ["At V1, a coarser mesh of k-points changes the gradient by 8%.", "By Löwdin's projections, V1's d orbitals hold 3.89 electrons, and dxy + dx²−y² − (dxz + dyz)/2 − dz² is −0.04, with z along the axis of Vzz; V2's d orbitals hold 3.85 electrons, and dxy + dx²−y² − (dxz + dyz)/2 − dz² is +0.27, with z along the axis of Vzz; V3's d orbitals hold 3.87 electrons, and dxy + dx²−y² − (dxz + dyz)/2 − dz² is +0.11, with z along the axis of Vzz. These counts move charge from anions to cations, so they compare only between sites with like neighbours, and to about 0.03 electron. A positive imbalance makes Vzz more positive, but uneven p orbitals, which aren't counted, often outweigh it.", "At Mo1, Mo2 and Rh, a coarser mesh of k-points may change the gradient by up to a quarter, or by 0.04 × 10²¹ V/m² where it is small."]}, "run_times": {"this_property": ["r²SCAN single point with electric field gradients, 2 runs (8 atoms): 15 s (1,632 k-points) and 24 s (3,458 k-points) on 16 vCPUs (AMD EPYC).", "r²SCAN single point (8 atoms, 800 k-points): 34 s on 4 vCPUs (AMD EPYC).", "Together these used 13 vCPU-minutes."]}}